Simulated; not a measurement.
{"material": "amorphous Ge₇Te₅₄S₃₉", "family": "infrared chalcogenide glasses", "design": {"base": "Te", "second": "Ge", "second_percent": 7, "third": "S", "third_percent": 39, "fourth": null, "fourth_percent": 0}, "nominal_atomic_percent": {"Ge": 7.0, "S": 39.0, "Te": 54.0}, "method": "A learned potential (a NEP) made 4 melts of about 100 atoms at 1400 K. The DFT code then cooled them on r²SCAN+rVV10's own forces, from 1200 to 300 K at 14 K/ps under 0.3 GPa, at Γ, with large-core PAW datasets, a cutoff of 300 eV, a smearing of 0.15 eV, steps of 7 fs and a loose convergence of the electrons. It then relaxed the atoms and the volume at 0 K, with its usual datasets. The load was chosen to bring six trial glasses near their measured densities when a learned potential cooled them. So fast a quench leaves more disorder than a real glass has, and the composition may really crystallise or unmix. The DFT code calculated the cells in r²SCAN+rVV10 at Γ, without spin. A cell counts as relaxed if no force is over 0.15 eV/Å. A learned potential proposes how the ions follow a strain or a field, and directions in which it slides are pinned. That can leave one cell's modulus a fifth too high. The moduli are Voigt's averages, an upper bound. Neighbours are counted within 0.4 Å of the sum of their covalent radii but not across four-membered rings, and their means are over the atoms. The mean bond length averages each kind of bond's median. The formation energy is from the elements' crystals, in the same build and at the same cutoff but on their own k-meshes, with no correction. The electrons' responses are plain r²SCAN's. ε∞ and the Born charges are by perturbation theory, on a shifted 2×2×2 mesh. The spectrum is the DFT code's, of independent electrons on a 2×2×2 mesh, with the empty bands raised by HSE06's shift. Tauc's line is fitted where α is 100,000 to 400,000 per cm. The index is at 1550 nm, from that spectrum alone. The index leaves out the defects' absorption, below the Tauc gap or under 0.25 eV in r²SCAN. From that cut up to the foot of the range of Tauc's fit, or to 0.2 eV above the cut if that is higher, ε₂ is capped by a curve of Tauc's form, (1 − cut/E)², which is scaled to meet the spectrum there, so that ε₂ falls to zero with no step. That shape is a choice. The index's standard error holds the cut and the cap still. A nearly gapless cell's index can be a fifth from the others'. In plain r²SCAN the mean gap of the cells is 0.58 eV at Γ, but 0.40 eV on the spectrum's mesh, so a gap at Γ can overstate a cell's band gap.", "check_against_measurements": "None of these values has been checked against measurements.", "density_g_per_cm3": {"mean": 4.441, "standard_error": 0.034, "cells": 4}, "youngs_modulus_gpa": null, "refractive_index": {"mean": 3.388, "standard_error": 0.077, "cells": 4}, "static_dielectric_constant": {"mean": 19.446, "standard_error": 1.759, "cells": 3}, "tauc_gap_ev": {"mean": 0.907, "standard_error": 0.078, "cells": 4}, "mean_coordination": {"mean": 2.28, "standard_error": 0.032, "cells": 4}, "mean_bond_length_angstrom": {"mean": 2.517, "standard_error": 0.009, "cells": 4}, "formation_energy_ev_per_atom": {"mean": 0.044, "standard_error": 0.004, "cells": 4}, "reuss_lower_bound_on_youngs_modulus_gpa": null, "neighbours": {"Ge": {"Ge": {"number": 0.143, "median_distance_angstrom": 2.48}, "S": {"number": 3.107, "median_distance_angstrom": 2.244}, "Te": {"number": 0.75, "median_distance_angstrom": 2.622}}, "S": {"Ge": {"number": 0.558, "median_distance_angstrom": 2.244}, "S": {"number": 0.462, "median_distance_angstrom": 2.049}, "Te": {"number": 0.955, "median_distance_angstrom": 2.445}}, "Te": {"Ge": {"number": 0.097, "median_distance_angstrom": 2.622}, "S": {"number": 0.69, "median_distance_angstrom": 2.445}, "Te": {"number": 1.491, "median_distance_angstrom": 2.824}}}, "spectrum": {"note": "Near and below the gap it includes the defect states that so fast a quench leaves. There one cell's transition can dominate, and so coarse a mesh can exaggerate it. Points that those lowest transitions dominate are left out.", "photon_energy_ev": [0.9, 1.4, 1.9, 2.4, 2.9, 3.4, 3.9], "epsilon_2": [1.899, 3.667, 8.154, 10.736, 11.554, 10.992, 9.045]}, "each_cells_hse06_gap_between_levels_at_gamma_ev": [1.067, 0.528, 0.782, 0.969], "hse06_shift_of_the_spectrum_ev": 0.381, "each_cells_refractive_index": [3.523, 3.254, 3.248, 3.516], "notes_on_the_results": {"why_null": "Values of youngs_modulus_gpa and reuss_lower_bound_on_youngs_modulus_gpa that aren't known to be sound are left out.", "remarks": ["Cell 2 gave no response to a field. Its gap in r²SCAN is under 0.25 eV, at Γ or on a 2×2×2 mesh, which is too narrow for a response to a field.", "HSE06's highest filled and lowest empty levels at Γ may be a defect's.", "HSE06's shift is how much further apart it puts the six levels on each side of the gap, on average, than r²SCAN does.", "Tauc's line is fitted to the cells' mean r²SCAN spectrum of independent electrons, raised by HSE06's shift, where α is 100,000 to 400,000 cm⁻¹.", "The cells that have a spectrum have a mean density of 4.441 g/cm³.", "The index depends on the place and the shape of its cut. With a linear ramp from 0.2 eV below the cut to 0.2 eV above it, in place of the cap, it would be 3.496."]}, "run_times": ["melt and quench on a learned NEP in LAMMPS, and an anneal on PET-MAD-S 1.6, of which only 4 hot melts are used here, 6 runs (100 atoms): 937 to 1,115 s each on 4 vCPUs (AMD EPYC).", "r²SCAN+rVV10 dynamics in the DFT code, for one of a quench's four stages, 16 runs (100 atoms): 235 to 479 s each on one H100.", "r²SCAN+rVV10 relaxation, 4 runs (100 atoms): 156 to 646 s each on 8 vCPUs (Intel Xeon).", "r²SCAN optical spectrum and HSE06 levels in the DFT code, 4 runs (100 atoms): 94 to 105 s each on 16 vCPUs (AMD EPYC).", "r²SCAN+rVV10 elastic constants in the DFT code, with the ions' moves proposed by the learned potential PET-MAD-S 1.6, 4 runs (100 atoms): 285 to 319 s each on 16 vCPUs (AMD EPYC, Intel Xeon).", "r²SCAN response to a field in the DFT code, 3 runs (100 atoms): 19 to 29 s each on one H100.", "r²SCAN+rVV10 force constants in the DFT code, along moves proposed by the learned potential PET-MAD-S 1.6, 3 runs (100 atoms): 149 to 206 s each on 16 vCPUs (AMD EPYC, Intel Xeon)."]}